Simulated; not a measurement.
{"formula": "C9H10EuNO12", "space_group": "P-1", "property": "refractive index and optical absorption", "method": {"name": "r²SCAN+rVV10 by independent particles, moved to HSE06's gap, without excitons, local fields, phonons or spin–orbit coupling", "program": "dft", "known_error": "We have no test on magnets, and in our tests on 54 other crystals with direct gaps over 1.2 eV, it missed the refractive index measured below the gap by 3% on average."}, "notes": ["Spin–orbit coupling, which is left out, splits a partly filled f shell, and may change the gap and this spectrum markedly.", "The onsets share the error of HSE06's gap. We have no test on trivalent europium, whose empty 4f level may set the gap, and in our tests on three chalcogenides of divalent europium, whose gaps start from 4f levels, HSE06 was 1 to 1.5 eV narrower than the measured gap.", "Coordinates of k are in the reciprocal axes of the conventional cell.", "The remaining notes are on the crystal's structure and ground state.", "r²SCAN puts Eu's filled 4f levels too high, which narrows the gap of a compound of divalent Eu or closes it, and its volume can be 5% too small. It also binds trivalent Eu too weakly, by about 0.6 eV for each Eu atom beyond its usual error, in our test against measurement.", "Beside the open 4f shell of trivalent Ce, Eu or Yb, the gap in r²SCAN+rVV10 usually opens at the 4f levels, and was 4 to 8 times too narrow in our tests on five oxides.", "r²SCAN+rVV10 can choose the wrong magnetic order, or give one to a crystal that really has none."], "caution": "Some of these results are doubtful; see the notes after them.", "structure": {"cell": {"a": 8.688, "b": 9.438, "c": 8.945, "alpha": 75.24, "beta": 86.19, "gamma": 66.82}, "sites": [["N", "2i", 0.0491, 0.2379, 0.4469], ["H", "2i", 0.2107, 0.95, 0.924], ["H", "2i", 0.2131, 0.6489, -0.0018], ["H", "2i", 0.2417, 1.0055, 0.0653], ["H", "2i", 0.3618, 0.608, 0.8229], ["H", "2i", 0.3666, 0.6924, 0.3479], ["H", "2i", 0.3063, 0.2621, -0.0659], ["H", "2i", 0.3346, 0.4555, 0.9327], ["H", "2i", 0.4097, 0.0295, 0.849], ["H", "2i", 0.4375, 0.1337, 0.6879], ["H", "2i", 0.5057, 0.8112, 1.004], ["Eu", "2i", 0.3224, 0.1864, 0.3115], ["C", "2i", -0.0117, 0.1187, 0.2652], ["C", "2i", 0.0227, 0.2976, 0.5701], ["C", "2i", 0.0651, 0.8015, 0.6035], ["C", "2i", 0.1275, 0.6723, 0.354], ["C", "2i", 0.1587, 0.6065, 0.2145], ["C", "2i", 0.1744, 0.3055, 0.6335], ["C", "2i", 0.2181, 0.7784, 0.5328], ["C", "2i", 0.2494, 0.7111, 0.4067], ["C", "2i", 0.35, 0.8209, 0.5878], ["O", "2i", 0.1017, 0.9408, 0.7728], ["O", "2i", 0.1694, 0.3265, 0.7649], ["O", "2i", 0.1666, 0.7073, 0.0904], ["O", "2i", 0.128, 0.1161, 0.2079], ["O", "2i", 0.186, 0.4658, 0.2234], ["O", "2i", 0.2978, 0.9584, 0.981], ["O", "2i", 0.2819, 0.5704, 0.886], ["O", "2i", 0.3022, 0.2765, 0.5485], ["O", "2i", 0.3695, 0.9448, 0.5156], ["O", "2i", 0.4485, 0.7216, 0.6986], ["O", "2i", 0.3793, 0.2562, 0.0168], ["O", "2i", 0.4954, 0.0408, 0.7732]], "relaxed_in": "r²SCAN+rVV10", "starting_structure": "a measured one from the Crystallography Open Database"}, "values": {"refractive_index_at_long_wavelengths": 1.67, "electronic_permittivity": 2.79, "refractive_index_at_589_nm": 1.71, "refractive_index_at_589_nm_by_polarisation": {"at 49° from b": 1.57, "at 46° from a": 1.75, "at 41° from b": 1.8}, "birefringence_at_long_wavelengths": 0.204, "birefringence_at_589_nm": 0.237, "abbe_number": 17, "onset_of_direct_absorption_at_1_per_μm_eV": 2.95, "onset_above_band_gap_eV": 0.01, "onset_of_direct_absorption_at_10_per_μm_eV": 6.07, "direct_absorption_at_589_nm_per_μm": 0, "efficiency_of_an_ideal_solar_cell_0.5_μm_thick_by_direct_absorption_percent": 4.8}, "ground_state": {"method": "r²SCAN+rVV10", "program": "dft", "energy_above_hull_meV_per_atom": 112, "magnetic_order": "ferromagnetic", "kind_of_order_is_decided_in_this_method": false}, "notes_on_the_results": {"notes": ["Every transition is moved up by 2.36 eV, which makes the least direct gap 2.95 eV, as in HSE06. That is also its band gap, to within 0.02 eV.", "The transition across r²SCAN+rVV10's least direct gap, at the zone-boundary point k = (0, 0, 0.5), is forbidden or nearly so: its Kane energy 2|p|²/m is under 0.01 eV. No transition at that point up to 3.0 eV higher has a mean Kane energy of 1 eV.", "Up to 10 eV, the mean ε₂, smoothed by 0.1 eV, has 5 peaks, of which the lowest in energy and the most prominent are 0.62 at 3.1 eV, 2.4 at 6.4 eV, 1.7 at 8.1 eV and 1.8 at 9.4 eV.", "Sunlight (AM1.5G) offers 2.2 mA/cm² above the band gap of 2.94 eV, of which a film 500 nm thick on a mirror, with no reflection at its front, absorbs 2.0. With only the radiative loss of a perfect absorber with that gap, a film's efficiency would be 4.8%. That is as uncertain as the absorption near the edge.", "The shift exceeds the gap that it corrects, so the strength of the absorption near the edge is uncertain. Where that absorption is strong, the index is uncertain too, even at long wavelengths. In a magnet one shift for all transitions is crude, and those within an ion's own shell, which colour many such crystals, are missing. Local fields would lower the index and the absorption most for light polarised perpendicular to its layers. In our tests on four layered semiconductors, that index less the one within the layers was 0.2 to 0.6 too high, so a large birefringence may be half the real one, and a small one many times too small or of the wrong sign. r²SCAN+rVV10 misplaces the f levels of Eu, so the transitions from or to them are unreliable.", "The remaining notes are on the crystal's structure and ground state.", "The crystal's relaxation moved far from the starting structure.", "Its Eu has a moment of about 6 μB, which marks it as trivalent, or nearly so. The real trivalent ion has no moment in its ground state, since its orbital moment, which is left out here, cancels its spin. r²SCAN+rVV10 also puts its one empty majority-spin 4f level at or just above the Fermi level, which closes any real gap or makes it far too narrow.", "The magnetic order is undecided, since the lowest states are too close to rank with confidence."]}, "run_times": {"this_property": ["HSE06 single point with band energies (66 atoms, 12 k-points, bands at 7 k-points, spin-polarised): 97 s on 32 vCPUs (AMD EPYC).", "r²SCAN+rVV10 single point with independent-particle optics (66 atoms, 80 k-points, 328 bands, k·p interpolation between the k-points, spin-polarised): 4.2 min on 16 vCPUs (AMD EPYC).", "r²SCAN+rVV10 single point with independent-particle optics (66 atoms, 80 k-points, 1 k-point for the optics, 103 empty bands, spin-polarised): 7.4 min on 16 vCPUs (AMD EPYC).", "Together these used 3.9 vCPU-hours."]}}